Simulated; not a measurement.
{"material": "amorphous Hf₇₁Al₂₉ oxynitride with 49% N", "nominal_atomic_percent": {"Al": 11.65, "Hf": 28.51, "N": 29.32, "O": 30.52}, "how_its_cells_were_made": "The learned potential PET-MAD-S 1.6 cooled 6 melts of about 102 atoms (starting temperature 4300 to 4500 K) at 95 to 290 K/ps, with its pressure corrected to DFT's, to 45% of their starting temperature, and then to 300 K in a few ps. VASP, in r²SCAN+rVV10 without spin, then relaxed each glass's atoms and volume at 0 K. Springs kept the hot anions from pairing. So fast a quench leaves more disorder than a real glass has, and the composition may really crystallise or unmix.", "cell": "Number 6 of 6. One cell's values scatter about the glass's.", "atoms_in_the_cell": {"Al": 12, "Hf": 29, "N": 30, "O": 31}, "structure": {"method": "A learned potential's quench, last relaxed in r²SCAN+rVV10 by our DFT code.", "cubic_cell_side_angstrom": 10.713, "positions_angstrom": {"Al": [[5.79, 0.22, 7.08], [7.1, 5.82, 3.4], [8.81, 6.47, 0.99], [7.51, 2.94, 2.17], [10.41, 8.85, 0.22], [10.7, 2.44, 5.86], [4.72, 10.28, 10.13], [4.89, 4.66, 1.82], [3.61, 3.76, 10.29], [7.02, 1.99, 9.73], [6.86, 5.72, 6.3], [7.78, 0.06, 0.4]], "Hf": [[9.76, 3.16, 10.67], [10.33, 0.86, 2.08], [3.78, 6.78, 9.78], [1.68, 1.17, 10.28], [9.05, 8.75, 3.02], [9.97, 0.35, 8.27], [0.84, 5.87, 0.58], [8.4, 10.63, 5.57], [2.44, 8.93, 1.09], [1.35, 5.78, 6.32], [4.01, 9.57, 4.16], [0.92, 10.14, 4.63], [9.17, 5.5, 8.41], [4.13, 5.0, 5.11], [6.56, 4.93, 10.2], [9.38, 7.4, 5.71], [5.85, 7.88, 1.27], [1.99, 2.93, 2.83], [1.3, 3.7, 8.51], [4.43, 8.13, 7.05], [4.88, 1.65, 1.61], [1.07, 8.32, 8.28], [4.37, 3.27, 7.65], [5.2, 2.1, 4.74], [1.34, 7.11, 3.41], [7.55, 2.75, 6.99], [2.64, 0.32, 7.19], [9.99, 4.61, 3.37], [7.55, 8.34, 8.85]], "N": [[10.65, 5.93, 4.75], [1.28, 7.84, 10.24], [2.78, 7.23, 7.87], [4.9, 4.57, 9.14], [7.97, 3.55, 9.25], [6.26, 3.6, 1.01], [8.1, 6.48, 9.95], [8.64, 1.83, 1.27], [9.64, 4.85, 1.26], [10.58, 6.83, 7.37], [2.55, 9.47, 5.97], [3.62, 3.3, 1.35], [0.0, 4.86, 9.58], [10.61, 8.36, 4.26], [1.33, 10.42, 8.7], [7.62, 7.13, 2.23], [3.58, 3.34, 4.1], [2.97, 2.43, 9.12], [5.13, 6.09, 0.65], [10.31, 7.51, 1.56], [2.21, 9.09, 3.21], [4.18, 8.62, 0.06], [9.59, 0.08, 3.84], [9.27, 1.62, 6.69], [6.79, 1.19, 5.72], [5.76, 3.89, 6.05], [6.02, 0.79, 0.12], [2.9, 4.43, 6.86], [0.16, 2.1, 9.1], [0.76, 2.39, 1.05]], "O": [[2.48, 5.12, 10.15], [8.39, 0.76, 9.56], [6.32, 1.98, 3.04], [0.02, 2.96, 4.14], [4.28, 0.65, 3.4], [6.97, 9.11, 10.68], [1.21, 1.19, 6.06], [5.51, 7.61, 8.68], [9.09, 9.9, 1.25], [5.2, 9.61, 5.84], [9.58, 9.07, 9.32], [4.5, 10.25, 8.32], [5.28, 6.59, 6.09], [0.3, 3.95, 6.78], [7.8, 6.24, 4.9], [8.26, 4.62, 6.78], [7.96, 4.21, 3.33], [1.23, 4.91, 2.56], [1.4, 0.99, 3.26], [5.11, 8.55, 2.93], [2.65, 6.46, 4.84], [7.85, 7.01, 7.31], [8.02, 8.79, 4.76], [7.28, 9.9, 7.55], [5.38, 5.38, 3.37], [3.41, 0.34, 0.52], [2.44, 6.94, 1.63], [0.76, 10.27, 0.76], [6.11, 1.83, 8.2], [10.03, 9.64, 6.62], [4.23, 1.43, 6.47]]}}, "density": {"method": "The volume that VASP's r²SCAN+rVV10 gave after the learned potential's quench.", "known_error": "It was 4% from the measured density (root mean square) in 45 oxide glasses and dense films.", "g_per_cm3": 8.67}, "thermal_conductivity": {"method": "Calculated by the harmonic theory of Allen and Feldman, in r²SCAN+rVV10 without spin, by our plane-wave PAW DFT code. That relaxed the cell's atoms again at its volume, to 0.003 eV/Å, and found its force constants by perturbation theory, at 500 eV and Γ. They were interpolated to 4×4×4 wavevectors, with the long-ranged forces of the Born charges. A mode's diffusivity sums its couplings to the others by the heat flux, and we gave that sum's delta function a Gaussian's standard deviation of 1.3 meV, which is four spacings of the lower half of the modes. The modes have Bose–Einstein statistics, and the structure is frozen at every temperature. Anharmonicity, the long free paths of sound waves, any electrons' heat and a film's interfaces are left out.", "known_error": "It usually reads low, and it failed its check on films. For about 55 bulk oxide glasses at room temperature, it gave a median 0.8 of the measured value, and 0.65 to 1.1 for eight in ten. About a quarter of those were measured as diffusivities, which we multiplied by our own heat capacities. For 19 oxide and nitride films the median was 0.8 too, but that range was 0.5 to 1.6, and it predicted the changes between one laboratory's films no better than assuming none. In–Zn and In–Ga–Zn oxides read 0.45 to 0.75, and no oxide of Hf or Zr could be checked. Other temperatures are nearly unchecked, and the cold values can be much lower still, as Si₃N₄'s was at 100 K.", "at_300_k_w_per_m_k": 0.789, "along_x_y_and_z_at_300_k_w_per_m_k": [0.772, 0.784, 0.81], "by_temperature_w_per_m_k": {"100 K": 0.357, "150 K": 0.502, "200 K": 0.624, "250 K": 0.718, "300 K": 0.789, "400 K": 0.881, "500 K": 0.934, "600 K": 0.967}}, "dielectric_response": {"method": "Perturbation theory in r²SCAN+rVV10 by our DFT code, on a shifted 2×2×2 mesh, with the ions' part from the harmonic modes at Γ. One soft mode can dominate that part in a cell.", "known_error": "These weren't themselves checked against measurements. In 356 oxide cells both constants were a median 2% above those of a method in VASP, whose static constant erred by about 25% against measured oxides. That one was 1.6 to 1.8 times too high for five of nine films with much La or Zr, and only 0.4 to 0.6 of the four highest measured constants, those of Nb₂O₅, SrTa₂O₆, LaLuO₃ and a bismuth borate.", "electronic_dielectric_constant": 5.5, "static_dielectric_constant": 21.8, "mean_born_charges_e": {"Al": 2.95, "Hf": 4.76, "N": -3.17, "O": -2.53}}, "notes_on_the_results": {"remarks": ["1 of the 6 melts showed Bragg peaks at first, and ended amorphous only when cooled again, faster."]}, "run_times": ["r²SCAN+rVV10 relaxation, perturbation theory with a field and Allen–Feldman sums in our DFT code (102 atoms): 887 s on 16 vCPUs (AMD EPYC)."]}